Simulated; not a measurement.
{"formula": "Mn2RhSi", "space_group": "I-4m2", "property": "orbital make-up of the electronic states", "method": {"name": "r²SCAN, with Löwdin's projections of the states", "program": "our DFT code", "known_error": "In our tests on 61 crystals, our DFT code and VASP agreed within 0.05 eV on a centre and 1 point on a share nine times in ten, but another choice of orbitals often changes a share by 10 to 60% of itself, and typically moves a centre by 0.1 eV, or by 0.3 for an early metal's d and 0.7 for a metal's p."}, "notes": ["Our DFT code projects the states on free atoms' orbitals, made orthogonal by Löwdin's method, and our own script averages over energy, so counts and shares are approximate.", "A shell's centre is the mean energy of the middle 80% of its filled states, over all its element's atoms, and its marks are the means around their 10% and 90% points. Its count includes its share of the bonds, so a formally empty shell has one too.", "Energies are from the Fermi level, and states are counted down to −12 eV, or −17 for Si 3p. A shell may have gaps between its marks, so its centre is a mean and needn't be a level. Weight in a distant band can pull a mark far out, and the centre too.", "Densities of states are of both spins, and are converged to about 5%, except beside narrow peaks and in dips. Those at the Fermi level are averaged over about 0.1 eV, so beside a steep edge they take in its tail.", "The rest of the states lies in shells that aren't named, such as most elements' outer s, or in no orbital, as between the atoms. Most metals' empty p shells aren't projected on, so their neighbours' counts and shares take in part of that weight.", "The remaining notes are on the crystal's structure and ground state.", "r²SCAN can give a metal moments that are too large, or that the real one lacks, and can choose the wrong order.", "r²SCAN's large moments on Mn made several metals' volumes over 5% too large in our tests."], "caution": "The crystal's structure or ground state is in some doubt; see the notes after the results.", "values": {"filled_shells": {"Mn 3d": {"electrons_per_atom": 5.7, "centre_eV": -3.23, "lower_mark_eV": -5.2, "upper_mark_eV": -1.3}, "Rh 4d": {"electrons_per_atom": 8.4, "centre_eV": -3.41, "lower_mark_eV": -5.6, "upper_mark_eV": -1.4}, "Si 3p": {"electrons_per_atom": 3.2, "centre_eV": -4.48, "lower_mark_eV": -6.7, "upper_mark_eV": -1.1}}, "states_at_the_fermi_level_per_eV_per_atom": 0.51, "mean_states_per_eV_per_atom_in_ranges_from_the_fermi_level": {"−1.5 to 0 eV": 0.51, "−0.3 to 0 eV": 0.37, "0 to 0.3 eV": 0.55, "0 to 1.5 eV": 0.75}, "shares_at_the_fermi_level_percent": {"Mn 3d": 55, "Rh 4d": 19, "Si 3p": 14, "the rest": 11}, "states_at_the_fermi_level_per_eV_per_atom_of_its_element": {"Mn 3d": 0.56, "Rh 4d": 0.39, "Si 3p": 0.29}}, "structure": {"cell": {"a": 3.853, "c": 7.102}, "sites": [["Mn", "2a", 0, 0, 0], ["Mn", "2c", 0, 0.5, 0.25], ["Rh", "2b", 0, 0, 0.5], ["Si", "2d", 0, 0.5, 0.75]], "relaxed_in": "r²SCAN", "starting_structure": "a calculated one from the Alexandria database"}, "ground_state": {"method": "r²SCAN", "program": "our DFT code", "energy_above_hull_meV_per_atom": 72, "magnetic_order": "antiferromagnetic"}, "notes_on_the_results": {"notes": ["Within 1.5 eV of the Fermi level the density of states, per eV and atom and averaged over about 0.1 eV, is highest (1.05) at +1.35 eV. Within 1.5 eV of the Fermi level it is lowest (0.31) at −0.25 eV.", "The remaining notes are on the crystal's structure and ground state.", "In its magnetic order, a distortion strains the crystal by up to 2.0% and shifts atoms by up to 0.05 Å, which is averaged out in the structure that is given."]}, "run_times": {"this_property": ["Our DFT code, r²SCAN single point with density of states (8 atoms, 11×11×11 k-mesh, 20×20×20 k-mesh for the density of states, spin-polarised): 2.4 min on 16 vCPUs (AMD EPYC)."]}}